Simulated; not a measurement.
{"formula": "Cd3Te2S", "space_group": "P3m1", "property": "band gap", "method": {"name": "HSE06, without phonons or spin–orbit coupling, but for the values that name the coupling", "program": "dft"}, "notes": ["The change that spin–orbit coupling makes to the gap is from HSE06 made self-consistent with it.", "In our tests on 16 gaps under 4 eV, HSE06 with the coupling was 0.2 eV narrower than measured on average, and it can be 1 eV narrower in an ionic crystal.", "The remaining notes are on the crystal's structure and ground state.", "The ground state's two gaps alone don't show whether spin–orbit coupling has inverted the bands."], "structure": {"cell": {"a": 4.449, "c": 10.93}, "sites": [["Cd", "1a", 0, 0, 0], ["Cd", "1b", "1/3", "2/3", 0.356], ["Cd", "1c", "2/3", "1/3", 0.6457], ["Te", "1a", 0, 0, 0.7437], ["Te", "1b", "1/3", "2/3", 0.0977], ["S", "1c", "2/3", "1/3", 0.414]], "relaxed_in": "r²SCAN+rVV10", "starting_structure": "a calculated one from the Alexandria database"}, "values": {"band_gap_eV": 0.99, "gap_type": "direct", "valence_top_at": "Γ", "conduction_bottom_at": "Γ", "least_direct_gap_eV": 0.99, "band_gap_with_spin_orbit_eV": 0.69, "least_direct_gap_with_spin_orbit_eV": 0.69}, "ground_state": {"method": "r²SCAN+rVV10", "program": "dft", "energy_above_hull_meV_per_atom": 45, "band_gap_eV": 0.55, "band_gap_with_spin_orbit_eV": 0.29, "magnetic_order": "none"}, "notes_on_the_results": {"on_the_method": {"known_error": "In our tests on 27 semiconductors to which it gave under 1 eV, HSE06 missed the measured gap by 0.2 eV on average."}}, "run_times": {"this_property": ["HSE06 single point (6 atoms, 72 k-points): 22 s on 16 vCPUs (AMD EPYC).", "HSE06+SOC single point (6 atoms, 72 k-points): 2.6 min on 16 vCPUs (Intel Xeon).", "HSE06+SOC single point with band energies (6 atoms, 72 k-points, bands at 3 k-points): 3.6 min on 16 vCPUs (AMD EPYC).", "Together these used 1.8 vCPU-hours."]}}